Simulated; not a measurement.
{"formula": "PbGa2HfCl8", "space_group": "P2/m", "property": "relaxed structure and formation energy", "method": {"name": "r²SCAN+rVV10", "program": "dft", "known_error": "On layered crystals in our tests, it missed measured formation enthalpies by 0.08 eV per atom and volumes by 1.9% on average. Its competing phases and elements may have used any of our builds. Put on one zero, their energies agreed within 0.13 meV per atom in nine of ten, but about one magnetic run in fifty ended in another state."}, "notes": ["The values with spin–orbit coupling rest on a further run, with no atom moved. All the others leave it out. In our tests on four compounds of Pb, formation energies lay 0.12 eV per atom below measured enthalpies on average without the coupling, and 0.03 below with it.", "The hull is built from a list of measured and predicted phases of these elements, in the same method. Most of those were relaxed by a learned potential and then loosely by DFT, which in a few left the potential's cell as it was.", "In our tests the cohesive energies of 22 transition metals missed by 0.4 eV per atom on average, and a compound carries its elements' errors in proportion.", "Without spin–orbit coupling, which lowers free atoms of Tl, Pb, Bi and Po, the cohesive energy is too high.", "A label such as Cl1 counts that element's sites, in the structure's order.", "Our list of phases has no other structure of this formula, so none was compared.", "The gap of a halide in r²SCAN+rVV10 is typically 25 to 35% too narrow, by our tests.", "With spin–orbit coupling a gap in r²SCAN+rVV10 is usually too narrow, so it needn't be nearer the real one than the gap without."], "structure": {"cell": {"a": 6.758, "b": 8.192, "c": 6.412, "beta": 93.71}, "sites": [["Pb", "1a", 0, 0, 0], ["Ga", "2l", 0.5, 0.248, 0.5], ["Hf", "1b", 0, 0.5, 0], ["Cl", "2m", 0.2523, 0, 0.3747], ["Cl", "2n", 0.1834, 0.5, 0.3333], ["Cl", "4o", 0.2247, 0.2847, 0.8779]], "relaxed_in": "r²SCAN+rVV10", "before_relaxation": {"source": "a calculated one from the Alexandria database", "space_group": "P2/m", "cell": {"a": 6.711, "b": 8.339, "c": 6.955, "beta": 92.9}, "sites": [["Pb", "1a", 0, 0, 0], ["Ga", "2l", 0.5, 0.2449, 0.5], ["Hf", "1b", 0, 0.5, 0], ["Cl", "2m", 0.2762, 0, 0.3314], ["Cl", "2n", 0.2027, 0.5, 0.2979], ["Cl", "4o", 0.2149, 0.2864, 0.8684]]}}, "values": {"formation_energy_eV_per_atom": -1.485, "energy_above_hull_meV_per_atom": 99, "cohesive_energy_eV_per_atom": 3.68, "band_gap_eV": 2.64, "gap_is_direct": true, "least_direct_gap_eV": 2.64, "density_g_per_cm3": 3.79, "volume_Å3_per_atom": 29.52, "magnetic_order": "none", "formation_energy_with_spin_orbit_eV_per_atom": -1.458, "band_gap_with_spin_orbit_eV": 2.45, "least_direct_gap_with_spin_orbit_eV": 2.45, "dimensions_of_bonding": 2, "is_polar": false, "nearest_neighbours_Å": {"Hf–Cl": 2.4, "Ga–Cl": 2.72, "Pb–Cl": 2.85}, "neighbours": {"Pb": "6 Cl (2 at 2.85 and 4 at 2.92 Å) [PbCl₆ octahedron, angles 74 to 106°]", "Ga": "6 Cl (2 at 2.72, 2 at 3.11 and 2 at 3.16 Å, the nearest two 83° apart)", "Hf": "6 Cl (2 at 2.40 and 4 at 2.49 Å) [HfCl₆ octahedron]", "Cl1": "2 Ga at 2.72 Å and 1 Pb at 2.85 Å", "Cl2": "1 Hf at 2.40 Å and 2 Ga at 3.11 Å", "Cl3": "1 Hf at 2.49 Å, 1 Pb at 2.92 Å and 1 Ga at 3.16 Å"}, "lowest_mixture_of_other_formulas": [{"formula": "HfCl4", "space_group": "P2/c", "share_of_atoms": 0.417, "formation_energy_eV_per_atom": -2.168, "structure_is_from": "the Materials Project"}, {"formula": "GaCl2", "space_group": "C2/m", "share_of_atoms": 0.25, "formation_energy_eV_per_atom": -1.258, "structure_is_by_analogy": true}, {"formula": "PbCl2", "space_group": "Pnma", "share_of_atoms": 0.25, "formation_energy_eV_per_atom": -1.464, "structure_is_from": "the Materials Project"}, {"formula": "Ga", "share_of_atoms": 0.083}], "energy_above_that_mixture_meV_per_atom": 99}, "notes_on_the_results": {"notes": ["DFT reaches this structure both by itself and after a learned potential has taken the relaxation's first steps. No distortion of lower symmetry was looked for, except any that an order of spins or orbitals brings, so the crystal may be unstable against one.", "Through its 6 Cl, Pb shares edges with 2 Hf, and corners with 8 Ga. Through its 6 Cl, Ga shares edges with 2 Ga, and corners with 4 Pb and 4 Hf. Through its 6 Cl, Hf shares edges with 2 Pb, and corners with 8 Ga.", "The strongest bonds, judged by their lengths, form layers, and the shortest contact between those is Ga–Cl at 3.16 Å.", "The formation energy is relative to fcc Pb, α-Ga, hcp Hf and Cl₂ molecules.", "The GaCl₂ in the mixture lies 30 meV per atom below a measured form, which is in space group Pnna (COD 2107309).", "No moments survive from a start with parallel spins.", "The band gap is direct, at the zone-boundary point k = (0.5, 0.5, 0). Here k is in the reciprocal axes of the conventional cell."]}, "run_times": {"relaxation_and_ground_state": ["The learned potential PET-MAD, first guess at the structure, which DFT may not use (12 atoms): 9 s on 4 vCPUs (AMD EPYC).", "r²SCAN+rVV10 single point, 3 runs (12 atoms): from 12 s (3×3×3 k-mesh) to 25 s (36 k-points, spin-polarised) on 4 vCPUs (Intel Xeon), summing to 62 s.", "r²SCAN+rVV10 relaxation, 3 runs (12 atoms): from 4 s (3×3×3 k-mesh, 2 steps) to 19 s (36 k-points, 10 steps) on 16 vCPUs (Intel Xeon), summing to 32 s.", "r²SCAN+rVV10 relaxation (12 atoms, 16 k-points, 8 steps): 28 s on 4 vCPUs (Intel Xeon).", "r²SCAN+rVV10 single point with band energies (12 atoms, 36 k-points, bands at 74 k-points): 21 s on 16 vCPUs (Intel Xeon).", "r²SCAN+rVV10 single point with band energies (12 atoms, 36 k-points, bands at 11 k-points): 16 s on 4 vCPUs (Intel Xeon).", "r²SCAN+rVV10+SOC single point with band energies, 2 runs (12 atoms, 3×3×3 k-mesh): 6 s (bands at 13 k-points) and 12 s (with a search for the band edges over many further k-points) on 16 vCPUs.", "Together these used 27 vCPU-minutes."]}}